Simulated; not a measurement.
{"formula": "Bi14O16(SeO4)5", "space_group": "C2", "property": "Seebeck coefficient against doping and temperature", "of": {"carriers": "electrons"}, "method": {"name": "Boltzmann equation at a constant relaxation time, on HSE06's bands without spin–orbit coupling, as our own script fitted them to its levels and r²SCAN's", "program": "The DFT code and BoltzTraP2 26.3.1", "known_error": "In our only tests with gaps over 1 eV in r²SCAN, on three oxides and TiCoSb, whose gaps reach 2.2 eV, it fell short of all 14 measured coefficients, typically by a third. Those tests were with spin–orbit coupling. Our checks add no k-points between the lines that a note describes, so a value can occasionally be off by several times what they show, above all where many bands cross near an edge, as in a supercell."}, "notes": ["Each mass is that of one parabolic band with as many electrons and the same conductivity or Seebeck coefficient.", "The values without an axis are for grains of all orientations side by side. In so low a symmetry the axes are the conductivity's principal ones, which are found anew at each doping and temperature.", "While one sign of carrier conducts, the coefficient depends on how the relaxation time changes with energy, and not on its length. The second set of values has scattering in proportion to the density of states, which in doped crystals missed measurements by more, nearly always falling short, and sometimes had the wrong sign.", "The highest power factor is sought among the dopings of 10¹⁷ to 10²¹ per cm³ that give the coefficient the carriers' own sign, and leave the Fermi level within 0.5 eV of the gap.", "Doping only moves the Fermi level in the static crystal's bands, which is crude at 10²¹ per cm³. Phonon drag and polarons are left out, and whether the crystal can be so doped or so heated isn't calculated.", "The remaining notes are on the crystal's structure and ground state.", "With spin–orbit coupling a gap in r²SCAN is usually too narrow, so it needn't be nearer the real one than the gap without."], "caution": "Some of these results are doubtful; see the notes after them.", "structure": {"cell": {"a": 35.095, "b": 5.72, "c": 8.316, "beta": 101.44}, "sites": [["Bi", "4c", 0.0262, 0.0028, 0.3217], ["Bi", "4c", 0.0513, 0.499, 0.6129], ["Bi", "4c", 0.1021, 0.4945, 0.2621], ["Bi", "4c", 0.1314, 0.9895, 0.5538], ["Bi", "4c", 0.1788, 0.0031, 0.2172], ["Bi", "4c", 0.2107, 0.5707, 0.5323], ["Bi", "4c", 0.2441, 0, 0.8178], ["Se", "2a", 0, 0.4949, 0], ["Se", "4c", 0.0796, 0.0038, 0.938], ["Se", "4c", 0.1682, 0.5238, 0.893], ["O", "2b", 0, 0.2317, 0.5], ["O", "2b", 0, 0.7249, 0.5], ["O", "4c", 0.0132, 0.3366, 0.8538], ["O", "4c", 0.0356, 0.6575, 0.1016], ["O", "4c", 0.0443, 0.8658, 0.8116], ["O", "4c", 0.0669, 0.1319, 0.0991], ["O", "4c", 0.0732, 0.2731, 0.4307], ["O", "4c", 0.0778, 0.7592, 0.4444], ["O", "4c", 0.0967, 0.1939, 0.823], ["O", "4c", 0.1139, 0.8183, 0.0203], ["O", "4c", 0.1344, 0.5819, 0.7304], ["O", "4c", 0.1479, 0.2227, 0.3695], ["O", "4c", 0.1519, 0.7395, 0.3828], ["O", "4c", 0.1575, 0.4089, 0.0602], ["O", "4c", 0.1938, 0.7643, 0.9525], ["O", "4c", 0.1997, 0.9244, 0.6181], ["O", "4c", 0.1992, 0.3426, 0.8296], ["O", "4c", 0.2295, 0.7376, 0.3308], ["O", "4c", 0.232, 0.2197, 0.3066]], "relaxed_in": "r²SCAN", "starting_structure": "a guess, made by putting other elements into another crystal's structure, and relaxing or resizing it with learned potentials"}, "values": {"net_doping_per_cm3": [1e+18, 1e+19, 1e+20, 1e+21], "seebeck_coefficient_microvolt_per_K": {"300 K": [-483, -287, -112, -14], "600 K": [-567, -370, -181, -31], "900 K": [-613, -415, -222, -53]}, "seebeck_coefficient_with_scattering_by_density_of_states_microvolt_per_K": {"300 K": [-438, -244, -79, 7], "600 K": [-526, -330, -147, 2], "900 K": [-577, -379, -189, -12]}, "seebeck_coefficient_by_axis_microvolt_per_K": {"best conducting": {"300 K": [-495, -299, -126, -8], "600 K": [-581, -384, -193, -23], "900 K": [-622, -423, -227, -44]}, "second": {"300 K": [-455, -258, -78, -23], "600 K": [-527, -329, -140, -50], "900 K": [-580, -382, -193, -79]}, "third": {"300 K": [-482, -285, -96, -37], "600 K": [-552, -354, -164, -62], "900 K": [-607, -410, -219, -76]}}, "conductivity_over_relaxation_time_1e18_per_ohm_m_s": {"300 K": [0.032, 0.32, 2.8, 19], "600 K": [0.028, 0.27, 2.6, 18], "900 K": [0.025, 0.25, 2.4, 17]}, "conductivity_over_relaxation_time_by_axis_1e18_per_ohm_m_s": {"best conducting": {"300 K": [0.059, 0.59, 5.8, 43], "600 K": [0.057, 0.57, 5.6, 40], "900 K": [0.054, 0.54, 5.3, 37]}, "second": {"300 K": [0.024, 0.23, 1.7, 9.4], "600 K": [0.016, 0.15, 1.2, 8.3], "900 K": [0.012, 0.11, 1.0, 7.5]}, "third": {"300 K": [0.013, 0.13, 1.1, 5.9], "600 K": [0.01, 0.1, 0.91, 5.7], "900 K": [0.0088, 0.087, 0.81, 5.5]}}, "fermi_level_above_the_conduction_band_bottom_eV": {"300 K": [-0.08, -0.02, 0.07, 0.37], "600 K": [-0.22, -0.1, 0.04, 0.36], "900 K": [-0.38, -0.2, 0.0, 0.33]}, "conductivity_mass_in_electron_masses": {"300 K": [0.89, 0.89, 0.99, 1.5], "600 K": [1.0, 1.0, 1.1, 1.6], "900 K": [1.1, 1.1, 1.2, 1.7]}, "seebeck_mass_in_electron_masses": {"300 K": [0.92, 0.92, 0.89, 0.46], "600 K": [0.89, 0.89, 0.87, 0.52], "900 K": [0.84, 0.84, 0.83, 0.6]}, "highest_power_factor_over_relaxation_time_1e10_W_per_m_K2_s": {"300 K": 3.8, "600 K": 8.6, "900 K": 12}, "doping_at_that_power_factor_per_cm3": {"300 K": 5e+19, "600 K": 1e+20, "900 K": 2e+20}, "seebeck_coefficient_at_that_power_factor_microvolt_per_K": {"300 K": -154, "600 K": -158, "900 K": -170}, "gap_of_these_bands_eV": 3.85}, "ground_state": {"method": "r²SCAN", "program": "dft", "energy_above_hull_meV_per_atom": 0, "magnetic_order": "none"}, "notes_on_the_results": {"notes": ["The bands are r²SCAN's, corrected by a fit to HSE06's own levels at 34 k-points. Near the edges the fit misses a point that is left out of it by about 4 meV, on average.", "The bands have a gap of 3.85 eV, against a gap of 3.06 eV in r²SCAN.", "These bands leave out spin–orbit coupling, which in so large a cell could need more than the 108 GiB of memory that we gave a run. It would change the coefficient wherever it splits or moves a band's edge. In the DFT code's r²SCAN, the bands have a gap of 2.67 eV with it, and a gap of 3.06 eV without.", "The sums count the calculated bands' states within 1.2 eV of the band edges, with BoltzTraP2's limit on the Fermi function's argument (fd._FD_XMAX) set to 60. For the second set, our script finds the mean squared velocity at each energy in bins of 0.005 meV, on up to eight randomly shifted k-meshes.", "BoltzTraP2 interpolated the bands from 495 k-points that symmetry leaves distinct, and misses further points near the edges by about 3 meV. The crystal's lattice planes lie up to 17.2 Å apart, so each k-point near a band edge was put on a line of 16 across the zone, at right angles to those planes. As a check, the sums were repeated with lines of half as many, and with a Fourier series that is smoother from one line to the next, each time with other random shifts. That changes the given tables of Seebeck coefficients and conductivities by 3% or less, with a coefficient's size taken as at least 86 μV/K and at most 500.", "The remaining notes are on the crystal's structure and ground state.", "The ground state's band edges weren't searched for again with spin–orbit coupling, so its gap with that may be too wide.", "Without spin–orbit coupling, a wide gap in r²SCAN of an oxide of Bi is typically within about 10% of the measured edge of absorption."]}, "run_times": {"this_property": ["r²SCAN single point with band energies, 6 runs (55 atoms, 15 k-points): from 26 s (bands at 4 k-points) to 2.1 min (bands at 49 k-points) on 16 vCPUs (Intel Xeon), summing to 6.8 min.", "Gaussian-process model of a hybrid's correction to the bands, 3 runs: 2 to 3 s each on 4 vCPUs (Intel Xeon), summing to 8 s.", "HSE06 single point with band energies, 5 runs (55 atoms, 6 k-points, bands at 6 k-points, light settings): 60 s to 1.9 min each on 32 vCPUs (Intel Xeon), summing to 7.5 min.", "r²SCAN single point with band energies, 6 runs (55 atoms, 15 k-points): from 1.9 min (bands at 63 k-points) to 9.1 min (bands at 62 k-points) on 16 vCPUs (Intel Xeon), summing to 23 min.", "BoltzTraP2, band interpolation and Boltzmann transport, 3 runs (55 atoms, 31 bands): from 27 s (253 irreducible k-points) to 62 s (495 irreducible k-points) on 4 vCPUs, summing to 2.2 min.", "Together these used 12 vCPU-hours."]}}